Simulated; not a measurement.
{"formula": "K3NaP2O6F2", "space_group": "P-3m1", "property": "lattice thermal conductivity", "of": {"temperature_K": 300}, "method": {"name": "the phonons' Boltzmann equation with three-phonon, four-phonon and isotope scattering, and wave-like tunnelling between branches, on forces from r²SCAN", "program": "The DFT code, phono3py 4.13 and FourPhonon 1.3, with our own scripts for the force constants", "known_error": "In our tests near 300 K, some in PBEsol, crystals that were too anharmonic for this method or had imaginary modes came out at 0.3 to 4 times the measured value."}, "notes": ["An element's sites are numbered in the order in which the structure lists them.", "Wavevectors q are in the reciprocal axes of the conventional cell.", "The remaining notes are on the crystal's structure and ground state.", "The gap in r²SCAN is typically 20 to 30% too narrow, by our tests."], "caution": "Some of these results are doubtful; see the notes after them.", "values": {"conductivity_W_per_m_K": null}, "structure": {"cell": {"a": 5.73, "c": 7.351}, "sites": [["K", "1a", 0, 0, 0], ["K", "2d", "1/3", "2/3", 0.3317], ["Na", "1b", 0, 0, 0.5], ["P", "2d", "1/3", "2/3", 0.7554], ["O", "6i", 0.1857, 0.8143, 0.7062], ["F", "2d", "1/3", "2/3", 0.9771]], "relaxed_in": "r²SCAN", "starting_structure": "a measured one from the Crystallography Open Database"}, "ground_state": {"method": "r²SCAN", "program": "dft", "energy_above_hull_meV_per_atom": 0, "magnetic_order": "none"}, "notes_on_the_results": {"notes": ["The conductivity isn't settled, since the calculation gives its phonons a mean width of 28.5% of their frequencies, counting none as over 100%, which is too wide for the method, whose limit is 8%. That width may be the method's error, since the crystal has stiff bonds, with phonons up to 1223 cm⁻¹, and where such bonds swing, as in a molecular ion, this method can overstate four-phonon scattering. Without four-phonon scattering, whose calculated rates are unsure once they are so high, the mean width would be 4.8%. The fitted force constants give no imaginary phonon.", "The solution itself came to 0.71 W/(m K), as a mean over directions. That and the figures below may be far off, and count as no values. In our tests, crystals that were too anharmonic mostly came out at 0.4 to 0.9 times their measured conductivities, but CuI at 4 times. The force constants were fitted to the forces in 86 randomly displaced supercells, with Born charges found by perturbation theory with r²SCAN.", "By direction, the solution came to 0.73 W/(m K) in the plane of a and b, and 0.66 along c.", "The heat capacity is 2.08 MJ/(m³ K). In displacements as large as classical thermal motion's, the cubic forces are 16% of the harmonic ones. The strongest bonds set that figure, which says little of a loosely held atom. Over all the modes, most of which carry little heat, the phonons' widths are on average 28.5% of their frequencies, and would be 4.8% without four-phonon scattering. Four-phonon collisions make 63% of the scattering of those that carry the heat.", "Half of the heat is carried by phonons below 97 cm⁻¹, and nine tenths below 362, in a spectrum that reaches 1223 and whose widest gap runs from 767 to 1009. Half is carried by free paths of over 0.47 nm, in modes that hold 6.8% of the heat capacity. Half is carried by phonons that are faster than 1.6 km/s, and half by those that live longer than 0.34 ps. These medians follow whichever modes still carry the heat, so more scattering can raise them.", "By frequency, in steps of 100 cm⁻¹ from zero, the shares of the heat are 52, 32, 6, 2, 0 and 5%, with 3% above 600. By branch, counted from the lowest at each wavevector, the first 6 carry 3, 19, 12, 7, 3 and 3%, and the other 36 together 54%.", "These are the 8 modes with the largest shares of the heat on this mesh of 567 wavevectors, each with its number of equivalent wavevectors, its frequency, speed and lifetime, and their joint share: branch 2 at q = (1/9, 0, 0), ×6, 22 cm⁻¹, 2.8 km/s, 4.9 ps, 10.1%; branch 3 at q = (1/9, 0, 0), ×6, 38 cm⁻¹, 4.7 km/s, 1.7 ps, 9.5%; branch 2 at q = (0, 1/9, 1/7), ×6, 32 cm⁻¹, 3.2 km/s, 0.67 ps, 1.5%; branch 2 at q = (1/9, 1/9, 0), ×6, 38 cm⁻¹, 2.7 km/s, 0.93 ps, 1.3%; branch 2 at q = (1/9, 0, 1/7), ×6, 33 cm⁻¹, 3.2 km/s, 0.47 ps, 1.0%; branch 14 at q = (1/9, 0, 3/7), ×6, 124 cm⁻¹, 2.7 km/s, 0.81 ps, 0.9%; branch 14 at q = (0, 1/9, 3/7), ×6, 124 cm⁻¹, 2.5 km/s, 0.88 ps, 0.9%; branch 4 at q = (1/9, 1/9, 3/7), ×12, 67 cm⁻¹, 2.3 km/s, 0.51 ps, 0.8%. The modes nearest Γ also stand for the longer waves that the mesh misses, so their shares, and those of the lowest frequencies, depend on the mesh. The four-phonon rates are sampled at random, so the lifetime and share of a mode that is scattered mostly that way can be far off.", "It would be 112% higher without four-phonon scattering, the same with one isotope of each element, and the same by relaxation times, which treat every collision as resisting the flow. Tunnelling between modes gives 78% of it, or 0.55 W/(m K), which is left out of the shares of the heat above. Our own correction for the longest sound waves, which phono3py's mesh samples poorly, gives 2% of the conductivity. In grains of 100 nm, whose walls scatter every phonon, it is 0.70 W/(m K), or 99% as much. That includes 0.55 W/(m K) of tunnelling, which was calculated again with the walls' scattering added to the modes' widths. Of the heat in those grains, tunnelling aside, half is carried below 99 cm⁻¹ and nine tenths below 365, and the lowest three branches carry 32%. With tunnelling, the conductivity within such a grain is 0.72 W/(m K) along a, 0.72 along b and 0.66 along c. Tunnelling isn't calculated again for the mean values without four-phonon scattering and with one isotope of each element, but is held at 0.55 W/(m K).", "By the fitted force constants, the lowest optical mode at Γ is 62 cm⁻¹, with 62% of its kinetic energy on O, 18% on K (18% on K2) and 11% on F; and the lowest mode of the waves that double the cell, at A, is 18 cm⁻¹, with 46% of its kinetic energy on O and 39% on K (26% on K1 and 13% on K2). Under 40 cm⁻¹ the fit can be off by tens of cm⁻¹, and can hide a weak instability. A mode can be low because its atoms are heavy, so these shares needn't show which atom is held most loosely.", "At 300 K its phonons are strongly damped. Heat then also shifts their frequencies, which is left out, and can change the value by a third or more. The widths and the four-phonon share may be too high, and the conductivity too low, since the crystal has stiff bonds, with phonons up to 1223 cm⁻¹, and where such bonds swing, as in a molecular ion, this method can overstate four-phonon scattering.", "Its harmonic spectrum, by frozen waves, leaves it unsettled whether any mode is imaginary. The lowest came out at 12i cm⁻¹ at A."]}, "run_times": {"this_property": ["Drawing of randomly displaced supercells: 2 s on 4 vCPUs (AMD EPYC).", "r²SCAN single point, 72 runs: from 7 s (42 atoms, 12 k-points) to 14 s (70 atoms, 9 k-points) on 16 vCPUs (AMD EPYC), summing to 12 min.", "r²SCAN single point, 18 runs: from 15 s (42 atoms, 6 k-points) to 21 s (42 atoms, 9 k-points) on 4 vCPUs (AMD EPYC), summing to 5.3 min.", "r²SCAN DFPT permittivity and Born charges with their ground state (14 atoms, 48 k-points, further k-points of its own for the field's response): 10 s on 16 vCPUs (AMD EPYC).", "phono3py and FourPhonon, phonon Boltzmann transport with three-phonon scattering and randomly sampled four-phonon processes, after a fit of force constants to given forces (14 atoms, 567 three-phonon q-points): 4.0 min on 16 vCPUs (AMD EPYC).", "Together these used 4.6 vCPU-hours."]}}